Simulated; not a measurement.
{"formula": "Sc4Ru2PdSn", "space_group": "R-3m", "property": "electric field gradients and quadrupole couplings", "method": {"name": "r²SCAN", "program": "our DFT code", "known_error": "In our tests on 74 crystals, 83 quadrupole couplings of various elements lay typically 10% from the measured ones, and within 25% four times in five, though small ones can be far off."}, "notes": ["The gradients are for atoms at rest. Vzz is the tensor's principal value of largest size. A coupling is the size of eQVzz/h, for the isotope's tabulated quadrupole moment Q (Stone, IAEA, INDC(NDS)-0833, 2021). A site's number counts its element's sites in the structure's order.", "Spin–orbit coupling is left out, which can move the gradients at and beside Sn. In our tests it moved some heavy elements' by next to nothing, and Bi's in Bi₂Se₃ by over half.", "The gradient at Pd is what is left of large parts that cancel. In our repeats of gradients over 0.3 × 10²¹ V/m² that passed our other checks, our DFT code's and VASP's sizes differed by over a quarter at 3 of 36 sites of Pd and 12 of 55 of Pt."], "caution": "Some of these results are doubtful; see the notes after them.", "values": {"sites": {"Sc1": {"Vzz_1e21_V_per_m2": -0.54, "asymmetry": 0.0, "Vzz_axis": "along c (along its bonds to Pd and Ru)", "isotope": "45Sc", "quadrupole_coupling_size_MHz": 2.88, "highest_NQR_line_MHz": 0.617}, "Sc2": {"Vzz_1e21_V_per_m2": 0.74, "asymmetry": 0.0, "Vzz_axis": "along c (along its bonds to Ru and Sn)", "isotope": "45Sc", "quadrupole_coupling_size_MHz": 3.94, "highest_NQR_line_MHz": 0.844}, "Ru": {"Vzz_1e21_V_per_m2": -0.62, "asymmetry": 0.0, "isotope": "101Ru", "quadrupole_coupling_size_MHz": 6.91, "highest_NQR_line_MHz": 2.07}, "Pd": {"Vzz_1e21_V_per_m2": 1.61, "asymmetry": 0.0, "isotope": "105Pd", "quadrupole_coupling_size_MHz": 25.6, "highest_NQR_line_MHz": 7.69}, "Sn": {"Vzz_1e21_V_per_m2": 0.12, "asymmetry": 0.0}}}, "structure": {"cell": {"a": 4.66, "c": 22.977}, "sites": [["Sc", "6c", 0, 0, 0.1191], ["Sc", "6c", 0, 0, 0.3707], ["Ru", "6c", 0, 0, 0.249], ["Pd", "3a", 0, 0, 0], ["Sn", "3b", 0, 0, 0.5]], "relaxed_in": "r²SCAN", "starting_structure": "a calculated one from the Alexandria database"}, "ground_state": {"method": "r²SCAN", "program": "our DFT code", "energy_above_hull_meV_per_atom": 86, "magnetic_order": "none"}, "notes_on_the_results": {"notes": ["At Ru, Pd and Sn, a coarser mesh of k-points may change the gradient by up to a quarter, or by 0.04 × 10²¹ V/m² where it is small."]}, "run_times": {"this_property": ["Our DFT code, r²SCAN single point with electric field gradients (8 atoms, 2,916 k-points): 11 s on 16 vCPUs (AMD EPYC).", "Our DFT code, r²SCAN single point with electric field gradients (8 atoms, 1,372 k-points): 39 s on 4 vCPUs (Intel Xeon).", "Together these used 5.5 vCPU-minutes."]}}